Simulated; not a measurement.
{"formula": "Ba6Sr2Ag", "space_group": "P-6m2", "property": "magnetic moments under pressure", "method": {"name": "r²SCAN, from cells of slightly less and more volume with the shape and atoms relaxed, at 0 K", "program": "dft", "known_error": "In our tests of r²SCAN on three strongly magnetic metals, the net moment's fall with pressure was within 12% of the measured one in two of them, but three times too small in YFe₂, and in 29 crystals whose d ln m/d ln V was 1 or more, another meta-GGA found no magnetic order in half, and typically differed by a factor of two in the rest."}, "notes": ["The remaining notes are on the crystal's structure and ground state.", "r²SCAN can give a metal moments that are too large, or that the real one lacks, and can choose the wrong order."], "caution": "Some of these results are doubtful; see the notes after them.", "structure": {"cell": {"a": 4.507, "c": 30.197}, "sites": [["Ba", "2g", 0, 0, 0.1972], ["Ba", "2g", 0, 0, 0.4329], ["Ba", "2h", "1/3", "2/3", 0.0714], ["Sr", "2h", "1/3", "2/3", 0.3143], ["Ag", "1a", 0, 0, 0]], "relaxed_in": "r²SCAN", "starting_structure": "a calculated one from the Alexandria database"}, "values": {"log_moment_slope_with_log_volume": null, "hydrostatic_bulk_modulus_GPa": null}, "ground_state": {"method": "r²SCAN", "program": "dft", "energy_above_hull_meV_per_atom": 50, "magnetic_order": "antiferromagnetic", "kind_of_order_is_decided_in_this_method": false}, "notes_on_the_results": {"notes": ["Those differ slightly, which adds to the error of any difference between the runs, and can by itself fail a check.", "Under pressure the cell's shape doesn't follow smoothly, so the numbers that follow may be far off, and don't count as results. With 2% less and more volume (steps of 0.02 in ln V), and the shape and atoms relaxed, in the same magnetic order, the pressure changes by +0.22 and −0.21 GPa, which is a bulk modulus of 10.8 GPa. Each 1% of volume changes a by 0.24% and c by 0.53%. The integral of the spin density's size, which is 0.59 μB per atom, changes by +0.70% when squeezed and by −0.85% when stretched, so d ln m/d ln V is −0.39.", "Its elastic constants didn't settle whether the structure is mechanically stable, and these results are for it with its symmetry kept.", "The remaining notes are on the crystal's structure and ground state.", "The magnetic order is undecided, since the lowest states are too close to rank with confidence."]}, "run_times": {"this_property": ["r²SCAN relaxation in a fixed cell, 7 runs (18 atoms, 121 k-points, spin-polarised): from 3.9 min (3 steps) to 6.4 min (2 steps) on 16 vCPUs (Intel Xeon), summing to 34 min.", "r²SCAN relaxation in a fixed cell, 4 runs (18 atoms, 121 k-points, spin-polarised): from 11 min (3 steps) to 71 min (8 steps) on 32 vCPUs (Intel Xeon), summing to 2.2 h.", "Together these used 80 vCPU-hours."]}}